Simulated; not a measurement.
{"formula": "Ag3CrO4Cl", "space_group": "P4/nmm", "property": "Bader charges", "method": {"name": "r²SCAN, with Bader's analysis of the density", "program": "our DFT code", "known_error": "In our tests on over 100 crystals, our DFT code's and VASP's mean charges of an element differed by 0.01 e in the median, and by about 0.3 e at most, in perchlorates, where our DFT code's match a calculation with all the electrons."}, "notes": ["A Bader charge is not an oxidation state: in a salt it's usually smaller, and in an alloy it also counts how the atoms share the space.", "Our own script averages the atoms' charges, and gives any maximum of the density on a bond between two like atoms of a non-metal or metalloid to those atoms.", "The remaining notes are on the crystal's structure and ground state.", "The gap in r²SCAN is typically 20 to 30% too narrow, by our tests."], "structure": {"origin_choice": 2, "cell": {"a": 7.356, "c": 5.266}, "sites": [["Ag", "2c", 0.25, 0.25, 0.383], ["Ag", "4d", 0, 0, 0], ["Cr", "2b", 0.75, 0.25, 0.5], ["Cl", "2c", 0.25, 0.25, 0.8615], ["O", "8i", 0.25, 0.5691, 0.3123]], "relaxed_in": "r²SCAN", "starting_structure": "a measured one from the Crystallography Open Database"}, "values": {"mean_charges_e": {"Ag": 0.74, "Cr": 2.16, "Cl": -0.58, "O": -0.95}, "mean_basin_volumes_Å3": {"Ag": 18.3, "Cr": 7.3, "Cl": 22.1, "O": 14.5}}, "ground_state": {"method": "r²SCAN", "program": "our DFT code", "energy_above_hull_meV_per_atom": 4, "magnetic_order": "none"}, "run_times": {"this_property": ["Our DFT code, r²SCAN single point with Bader charges (18 atoms, 175 k-points): 17 s on 4 vCPUs (AMD EPYC)."]}}